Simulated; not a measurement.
{"formula": "Tl3Ca2USe6", "space_group": "C2/m", "property": "lattice thermal conductivity", "of": {"temperature_K": 300}, "method": {"name": "the phonons' Boltzmann equation with three-phonon, four-phonon and isotope scattering but none by spins, and wave-like tunnelling between branches, on forces from r²SCAN+rVV10", "program": "The DFT code, phono3py 4.13 and FourPhonon 1.3, with our own scripts for the force constants", "known_error": "In our test of r²SCAN near 300 K on 44 crystals that are bonded in three dimensions, it lay typically 13% above single crystals' measured values and 50% above polycrystals', and one in ten was off by a factor of 2. None of those was a metal or a magnet, or held hydrogen."}, "notes": ["The crystal is taken as perfectly ordered, and any mixing of its elements on one kind of site, as in a solid solution, would usually lower the conductivity, and greatly if their masses differ widely.", "The conductivity is a mean over directions, for the perfect lattice as it is at 0 K, whether or not that survives to this temperature.", "The strongest bonds set the cubic forces' share, which says little of a loosely held atom.", "The carriers' medians are weighted by the heat that each mode carries, and that of the free path needn't be the product of the other two. These medians follow whichever modes still carry the heat, so more scattering can raise them.", "Branches are counted from the lowest at each wavevector.", "The phonons' mesh has 810 wavevectors, and a listed mode's share of the heat is that of all its equivalent wavevectors together. The modes nearest Γ also stand for the longer waves that the mesh misses, so their shares, and those of the lowest frequencies, depend on the mesh. The four-phonon rates are sampled at random, so the lifetime and share of a mode that is scattered mostly that way can be far off.", "Tunnelling between branches is in the conductivity, and is left out of the shares of the heat and of the medians.", "An element's sites are numbered in the order in which the structure lists them.", "The heat capacity and the diffusivity too are the vibrations' alone.", "Wavevectors q are in the reciprocal axes of the conventional cell. After ≡ comes the shortest equivalent one.", "The vibrations are calculated without spin–orbit coupling, which can shift them with such heavy atoms.", "The remaining notes are on the crystal's structure and ground state.", "A partly filled 5f shell has several states in r²SCAN, and a calculation can end in one that is up to 0.1 eV per atom above the lowest, with another gap and another ranking of the magnetic orders.", "The ground state's moments on uranium are the spins alone, without the orbital moments that spin–orbit coupling brings. The real moments on uranium, and their order, may be quite different, or they may vanish.", "r²SCAN puts the filled 5f levels of uranium too high and the empty ones too low, so the real gap may be much wider than r²SCAN's.", "r²SCAN+rVV10 can choose the wrong magnetic order, or give one to a crystal that really has none."], "caution": "Some of these results are doubtful; see the notes after them.", "values": {"conductivity_W_per_m_K": 0.9, "conductivity_by_axis_W_per_m_K": {"a": 0.97, "b": 0.93, "c": 0.83}, "principal_conductivities_W_per_m_K": [0.79, 0.93, 0.98], "isotopically_pure_conductivity_W_per_m_K": 0.9, "conductivity_in_100_nm_grains_W_per_m_K": 0.65, "conductivity_by_axis_within_one_100_nm_grain_W_per_m_K": {"a": 0.72, "b": 0.7, "c": 0.57}, "frequency_below_which_heat_is_carried_in_100_nm_grains_cm-1": {"50%": 26, "90%": 127}, "percent_of_heat_by_the_lowest_three_branches_in_100_nm_grains": 64, "lattice_thermal_diffusivity_mm2_per_s": 0.65, "isochoric_heat_capacity_MJ_per_m3_K": 1.39, "heat_carriers": {"median_free_path_nm": 32, "median_speed_km_per_s": 1.5, "median_lifetime_ps": 16, "percent_of_heat_capacity_that_carries_half_the_heat": 0.53}, "frequency_below_which_heat_is_carried_cm-1": {"50%": 22, "90%": 98}, "percent_of_heat_by_frequency_cm-1": {"0 to 20": 43, "20 to 40": 32, "40 to 60": 8, "60 to 80": 3, "80 to 100": 5, "100 to 120": 2, "120 to 140": 0, "140 to 160": 1, "160 to 180": 1, "over 180": 5}, "percent_of_heat_by_branch": {"1": 35, "2": 20, "3": 19, "4": 0, "5": 1, "6": 0, "7 to 36": 24}, "modes_that_carry_the_most_heat": [{"branch": 3, "at": "q = (1/9, 0, 0)", "equivalent_wavevectors": 2, "frequency_cm-1": 15, "speed_km_per_s": 2.8, "lifetime_ps": 84, "percent_of_heat": 4.3}, {"branch": 3, "at": "q = (0, 0, 1/9)", "equivalent_wavevectors": 2, "frequency_cm-1": 15, "speed_km_per_s": 3.1, "lifetime_ps": 60, "percent_of_heat": 3.5}, {"branch": 3, "at": "q = (0, 1/5, 0)", "equivalent_wavevectors": 2, "frequency_cm-1": 16, "speed_km_per_s": 2.9, "lifetime_ps": 44, "percent_of_heat": 2.7}, {"branch": 1, "at": "q = (0, 1/5, 1/9)", "equivalent_wavevectors": 4, "frequency_cm-1": 12, "speed_km_per_s": 1.7, "lifetime_ps": 70, "percent_of_heat": 2.4}, {"branch": 1, "at": "q = (1/9, 1/5, 0)", "equivalent_wavevectors": 4, "frequency_cm-1": 11, "speed_km_per_s": 1.5, "lifetime_ps": 88, "percent_of_heat": 2.4}, {"branch": 1, "at": "q = (1/9, 0, −1/9)", "equivalent_wavevectors": 2, "frequency_cm-1": 8, "speed_km_per_s": 1.3, "lifetime_ps": 170, "percent_of_heat": 1.9}, {"branch": 2, "at": "q = (1/9, 0, −1/9)", "equivalent_wavevectors": 2, "frequency_cm-1": 9, "speed_km_per_s": 1.4, "lifetime_ps": 140, "percent_of_heat": 1.8}, {"branch": 1, "at": "q = (0, 1/5, 0)", "equivalent_wavevectors": 2, "frequency_cm-1": 7, "speed_km_per_s": 1.2, "lifetime_ps": 160, "percent_of_heat": 1.8}], "heat_capacity_weighted_anharmonic_linewidth_percent_of_frequency": 3.5, "cubic_forces_at_classical_thermal_displacements_percent_of_harmonic": 20, "four_phonon_percent_of_heat_carrying_phonons_scattering": 15, "tunnelling_percent_of_conductivity": 11}, "structure": {"cell": {"a": 7.263, "b": 12.533, "c": 7.982, "beta": 107.42}, "sites": [["Tl", "2a", 0, 0, 0], ["Tl", "4g", 0, 0.3295, 0], ["Ca", "4h", 0, 0.1659, 0.5], ["U", "2d", 0, 0.5, 0.5], ["Se", "4i", 0.2587, 0, 0.7132], ["Se", "8j", 0.2251, 0.3437, 0.7057]], "relaxed_in": "r²SCAN+rVV10", "starting_structure": "a calculated one from the Alexandria database"}, "ground_state": {"method": "r²SCAN+rVV10", "program": "dft", "energy_above_hull_meV_per_atom": 0, "magnetic_order": "antiferromagnetic"}, "notes_on_the_results": {"notes": ["The force constants were fitted to the forces in 58 randomly displaced supercells, without the long-range forces of Born charges, which couldn't be calculated.", "The direction of the lowest principal value lies 10° from the normal to a and b.", "The forces are those of the antiferromagnetic state that was calculated, at 0 K. Its spins then have less symmetry than the crystal, so the fit averages the force constants over their domains, and misses the harmonic forces by 1.9%. Heat that the spins carry is left out, and so is their scattering of phonons. That scattering would lower the lattice's part, above all where the spins are disordered. In our test at 300 K, MnF₂, MnO and MnTe, and NiO and Fe₂O₃ with a U, came out at 0.7 to 1.4 times their measured conductivities, but Cr₂O₃ at 3.4 times.", "The conductivity would be 18% higher without four-phonon scattering, and unchanged in the relaxation-time approximation.", "Our own correction for the longest sound waves, which phono3py's mesh samples poorly, gives 13% of the conductivity.", "The grains' walls are taken to scatter every phonon. The conductivity in grains includes 0.10 W/(m K) of tunnelling, which was calculated again with the walls' scattering added to the modes' widths. The values by axis within one grain include tunnelling.", "Tunnelling isn't calculated again for the mean values without four-phonon scattering and with one isotope of each element, but is held at 0.10 W/(m K).", "By the fitted force constants, the lowest optical mode at Γ is 35 cm⁻¹, moving the atoms mostly along c, with 96% of its kinetic energy on Tl (69% on Tl1 and 27% on Tl2); and the lowest mode of the waves that double the cell, at the zone-boundary point q = (1, 0, 0) ≡ (0, 1, 0), is 28 cm⁻¹, with 73% of its kinetic energy on Tl (53% on Tl1 and 20% on Tl2), 15% on Se and 10% on U. Under 40 cm⁻¹ the fit can be off by tens of cm⁻¹, and can hide a weak instability. A mode can be low because its atoms are heavy, so these shares needn't show which atom is held most loosely.", "A separate calculation of its harmonic spectrum, by frozen waves, found no imaginary mode at its own wavevectors."]}, "run_times": {"this_property": ["Drawing of randomly displaced supercells: 2 s on 4 vCPUs (AMD EPYC).", "r²SCAN+rVV10 single point, 62 runs (spin-polarised): from 57 s (120 atoms, 2 k-points) to 6.6 min (120 atoms, 2×2×2 k-mesh) on 16 vCPUs, summing to 2.8 h.", "PBEsol+U single point, 2 runs (24 atoms, 18 k-points, spin-polarised): 53 to 60 s each on 16 vCPUs (Intel Xeon).", "PBEsol+U single point, 2 runs (24 atoms, 12 k-points, spin-polarised, light settings): 20 to 27 s each on 4 vCPUs (AMD EPYC).", "PBEsol+U search for the lowest filling of the orbitals, 2 runs (24 atoms, 4 k-points, spin-polarised, light settings): 14 to 36 s each on 4 vCPUs.", "PBEsol+U relaxation, 3 runs (24 atoms, spin-polarised): from 5.9 min (32 k-points, 7 steps) to 44 min (160 k-points, 2 steps) on 16 vCPUs (Intel Xeon), summing to 73 min.", "PBEsol+U single point with band energies, 2 runs (24 atoms, 160 k-points, spin-polarised): 4.8 min (bands at 30 k-points) and 5.7 min (bands at 229 k-points) on 16 vCPUs.", "phono3py and FourPhonon, phonon Boltzmann transport with three-phonon scattering and randomly sampled four-phonon processes, after a fit of force constants to given forces (12 atoms, 810 three-phonon q-points): 6.7 min on 16 vCPUs (AMD EPYC).", "Together these used 70 vCPU-hours."]}}